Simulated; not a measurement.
{"formula": "Fe2CoNiN", "space_group": "P4/mmm", "property": "orbital make-up of the electronic states", "method": {"name": "r²SCAN, with Löwdin's projections of the states", "program": "our DFT code", "known_error": "In our tests on 61 crystals, our DFT code and VASP agreed within 0.05 eV on a centre and 1 point on a share nine times in ten, but another choice of orbitals often changes a share by 10 to 60% of itself, and typically moves a centre by 0.1 eV, or by 0.3 for an early metal's d and 0.7 for a metal's p."}, "notes": ["Our DFT code projects the states on free atoms' orbitals, made orthogonal by Löwdin's method, and our own script averages over energy, so counts and shares are approximate.", "A shell's centre is the mean energy of the middle 80% of its filled states, over all its element's atoms, and its marks are the means around their 10% and 90% points. Its count includes its share of the bonds, so a formally empty shell has one too.", "What a shell has below the lowest energy that is counted, as in the 2s bands of N, O and F, is left out, so its count can be short.", "Energies are from the Fermi level, and states are counted down to −12 eV. A shell may have gaps between its marks, so its centre is a mean and needn't be a level. Weight in a distant band can pull a mark far out, and the centre too.", "Densities of states are of both spins, and are converged to about 5%, except beside narrow peaks and in dips. Those at the Fermi level are averaged over about 0.1 eV, so beside a steep edge they take in its tail.", "The rest of the states lies in shells that aren't named, such as most elements' outer s, or in no orbital, as between the atoms. Most metals' empty p shells aren't projected on, so their neighbours' counts and shares take in part of that weight.", "The remaining notes are on the crystal's structure and ground state.", "r²SCAN can give a metal moments that are too large, or that the real one lacks, and can choose the wrong order."], "values": {"filled_shells": {"Fe 3d": {"electrons_per_atom": 6.6, "centre_eV": -3.21, "lower_mark_eV": -5.8, "upper_mark_eV": -1.0}, "Co 3d": {"electrons_per_atom": 7.7, "centre_eV": -2.69, "lower_mark_eV": -4.4, "upper_mark_eV": -1.0}, "Ni 3d": {"electrons_per_atom": 8.7, "centre_eV": -2.26, "lower_mark_eV": -5.0, "upper_mark_eV": -0.8}, "N 2p": {"electrons_per_atom": 4.4, "centre_eV": -7.01, "lower_mark_eV": -8.6, "upper_mark_eV": -2.7}}, "states_at_the_fermi_level_per_eV_per_atom": 0.53, "mean_states_per_eV_per_atom_in_ranges_from_the_fermi_level": {"−1.5 to 0 eV": 0.86, "−0.3 to 0 eV": 0.51, "0 to 0.3 eV": 0.52, "0 to 1.5 eV": 0.8}, "shares_at_the_fermi_level_percent": {"Fe 3d": 46, "Co 3d": 23, "Ni 3d": 15, "N 2p": 6, "the rest": 10}, "states_at_the_fermi_level_per_eV_per_atom_of_its_element": {"Fe 3d": 0.6, "Co 3d": 0.61, "Ni 3d": 0.39, "N 2p": 0.17}}, "structure": {"cell": {"a": 3.804, "c": 3.652}, "sites": [["Fe", "2e", 0, 0.5, 0.5], ["Co", "1a", 0, 0, 0], ["Ni", "1c", 0.5, 0.5, 0], ["N", "1d", 0.5, 0.5, 0.5]], "relaxed_in": "r²SCAN", "starting_structure": "a calculated one from the Alexandria database"}, "ground_state": {"method": "r²SCAN", "program": "our DFT code", "energy_above_hull_meV_per_atom": 103, "magnetic_order": "ferromagnetic"}, "notes_on_the_results": {"notes": ["Within 1.5 eV of the Fermi level the density of states, per eV and atom and averaged over about 0.1 eV, is highest (1.54) at the lower end of that range. Within 1.5 eV of the Fermi level it is lowest (0.46) at +0.40 eV."]}, "run_times": {"this_property": ["Our DFT code, r²SCAN single point with density of states (5 atoms, 810 k-points, 5,202-point k-mesh for the density of states, spin-polarised): 22 s on 16 vCPUs (AMD EPYC)."]}}